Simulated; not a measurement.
{"formula": "BiOI", "space_group": "P4/nmm", "property": "the electronic and static permittivities, Born charges and optical vibrations at Γ", "method": {"name": "the dielectric response, starting from the crystal as relaxed in PBE", "program": "our DFT code", "run_in": "PBE", "as_run": ["Our DFT code calculated the response to a field and the vibrations at Γ by perturbation theory in PBE, for the relaxed crystal."], "by_quantity": ["birefringence: PBE, of the electrons alone, at long wavelengths; in size", "refractive index: PBE, of the electrons alone, at long wavelengths"], "in_general": "Perturbation theory gives the electronic permittivity and, except in most magnets, the Born charges. Where it can't take the ground state's functional, another stands in. Harmonic vibrations give the ions' part. Against measurements, r²SCAN's electronic permittivity was typically 5% off (HSE06's 2%), at worst 31% high or 66% low, and the top frequency 3%. Across 120 crystals, r²SCAN's static permittivity was typically 4% off below 20, and 21% above. Our DFT code gives the electrons' response and force constants. A repeat uses VASP. Our own scripts take slopes where runs give only forces or Berry phases, impose symmetry and sum rules, find the modes, and apply Gonze and Lee's formulas."}, "notes": ["Our DFT code calculated the response to a field and the vibrations at Γ by perturbation theory in PBE, for the relaxed crystal."], "values": {"electronic_permittivity": 6.45, "static_permittivity": 58.0, "refractive_index": 2.54, "birefringence": 0.724, "lowest_optical_vibration_at_Γ_in_cm⁻¹": 39, "highest_vibration_at_Γ_without_the_longitudinal_shift_in_cm⁻¹": 436, "highest_vibration_at_Γ_with_the_longitudinal_shift_in_cm⁻¹": 464}, "structure": {"origin_choice": 2, "cell": {"a": 4.031, "c": 10.391}, "sites": [["Bi", "2c", 0.25, 0.25, 0.119], ["O", "2a", 0.75, 0.25, 0], ["I", "2c", 0.25, 0.25, 0.7004]], "relaxed_in": "PBE", "starting_structure": "a measured one from the Crystallography Open Database"}, "notes_on_the_results": {"notes": ["Electronic permittivity ε∞, with the ions held: 7.61 in the plane of a and b and 4.14 along c, with a mean of 6.45. Well below the gap and above the vibrations, the mean gives a refractive index of 2.540, and the birefringence is 0.724, with the lower index for a field along c.", "Born charges in e, as means over directions: Bi +4.69 (principal values +2.26, +5.91 and +5.91), O −3.06 (principal values −3.80, −3.80 and −1.58), I −1.63 (principal values −2.11, −2.11 and −0.68).", "Static permittivity, with the ions free and the cell held: 84.4 in the plane of a and b and 5.27 along c, with a mean of 58.0. Of the 51.6 that the ions add to the mean, 44.5 comes from the vibration at 39 cm⁻¹ (kinetic energy 62% I and 38% Bi) and 6.69 from that at 233 cm⁻¹ (95% O). The polar vibrations' mean frequency, weighted by what each adds and taken over inverse squares, is 42 cm⁻¹.", "Optical vibrations at Γ, without the longitudinal shift, in cm⁻¹: 39* (×2), 43 (×2), 60 (×2), 76, 95*, 147, 233* (×2), 340, 382 (×2), 436*. Those marked * are infrared-active. The lowest one's kinetic energy is 62% I and 38% Bi, and the highest one's 94% O. With the field that a long polar wave brings, the highest frequency in any direction is 464 cm⁻¹."]}, "run_times": {"this_calculation": ["Our DFT code, PBE DFPT Γ-point phonons, permittivity and Born charges with their ground state (6 atoms, 100 k-points, 400-point k-mesh for the field's response in a reduced basis): 89 s on 4 vCPUs (AMD EPYC)."]}}